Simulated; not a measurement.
{"material": "amorphous SiO₂/largely crystalline HfO₂ with an oxide layer of 75% Zr and 25% Lu", "family": "dipole layers between amorphous silica and largely crystalline hafnia", "design": {"dopant": "Zr", "codopant": "Lu", "share": 25}, "added_cations_1e14_per_cm2": {"Lu": 1.81, "Zr": 5.44}, "method": "Learned potentials made this structure. NEP89 quenched the two films, and PET-MAD relaxed them, and then, with every mass set to 25 u, melted the middle of the stack at 5000 K, held it at 3200 K for 4.5 ps, cooled it to 1400 K in 9 ps and then to 100 K, and relaxed it. r²SCAN at 500 eV (PAW, Γ point, dipole correction) then relaxed it for up to 12 steps, towards 0.12 eV/Å. Atoms tagged 0 stayed where the potentials put them, and those tagged 2 moved as one body. The undoped stacks' and crystalline oxides' values were calculated beforehand in the DFT code, with the same PAW files. A threshold shift is the vacuum step of a blank, which is the same stack with a layer of HfO₂, less this stack's.", "check_against_measurements": "This method missed its check: for six elements, differences between mean shifts were 0.32 V off, where 0.25 was allowed and predicting no change gives 0.44. That supports a large change's direction, and not its size. The other quantities are unchecked. No measured shift was compared for Lu. No measured shift was compared for Zr.", "limits": "There is no silicon channel, gate metal or fixed charge, and the layer was put at the interface by hand. The potentials have no explicit long-range electrostatics. PET-MAD's energies favour large dipoles more than r²SCAN's do, so it probably exaggerates differences between layers. The slab's free faces can set its gap. The melt's height is fixed by an assumed volume for each oxide, which the added thickness mostly repeats.", "note": "This is one small glass. Its step scatters from glass to glass by 0.6 to 1.2 V, depending on the layer, so only the mean of many is a prediction. A state's shares are as the DFT code divides it among the atoms, and another division would give other shares.", "zero_of_the_shifts": "The blank only adds HfO₂ to HfO₂, which should shift nothing, yet its vacuum step lies 0.26 ± 0.05 V from that of the stack with no layer, for an unknown cause. So the zero of these shifts is unsure by about that much, and those from the blank were mostly more negative than the measured ones. This layer's mean shift is negative from the blank and positive from the stack with no layer, so the calculation doesn't show which way it moves a threshold.", "threshold_shift_of_all_cells_V": {"mean": -0.093, "standard_error": 0.061, "cells": 127, "mean_from_the_stack_with_no_layer": 0.165}, "r2SCAN": {"vacuum_step_hafnia_less_silica_eV": -1.179, "slab_gap_eV": 4.29, "highest_filled_state_shares": {"O": 0.95, "Si": 0.0, "Hf": 0.05, "Zr": 0.0, "Lu": 0.0}, "lowest_empty_state_shares": {"O": 0.35, "Si": 0.0, "Hf": 0.28, "Zr": 0.34, "Lu": 0.02}, "threshold_shift_V": -0.481, "largest_force_left_eV_per_angstrom": 0.07, "dopants": {"Lu": {"effective_coordination_number": 5.13, "oxygen_bond_angstrom": 2.214, "share_of_its_oxygens_on_Si": 0.5, "share_of_its_oxygens_on_Hf": 0.3}, "Zr": {"effective_coordination_number": 5.43, "oxygen_bond_angstrom": 2.087, "share_of_its_oxygens_on_Si": 0.29, "share_of_its_oxygens_on_Hf": 0.65}}, "Si_O_Si_bridges": 42, "oxygens_on_one_Si": 12, "O_O_bonds": 0}, "structure_from_the_learned_potentials": {"cell_angstrom": [10.5, 10.5, 29.0], "elements": "O O O O O O Si O O O O Si O Si O O O O O O Si Si O O O Si O O Si Si O O Si O O O Si Si O O O Si O Si O Si O O O O O Si Si Si O O Si Si O Si O Si O Si O O O Si O O O Si O Hf Hf O O Hf O Hf Hf O O Hf O O Hf O O O O O Hf Hf Hf O O O O O O Hf O Hf O O O Hf O Hf O Hf Hf Hf O O Hf O O O O O O Hf O O O O O O O O Hf O O O Hf Hf O O Hf Hf O O Zr O O O O O O O Zr O O Lu Zr O Lu O O Zr O O O Zr Zr", "tags": "01110010100100101010101110010100001011001011010001100111001001001101110112221122112222222111111122212222122211122111112121111222112112212122211111111111111111111111111", "positions_angstrom": [[5.513, 0.102, 5.532], [9.746, 0.8, 10.086], [0.398, 5.1, 10.127], [6.32, 6.982, 10.417], [1.048, 9.253, 6.295], [4.401, 6.578, 8.42], [4.337, 3.598, 9.619], [0.268, 1.223, 5.49], [6.176, 1.385, 12.471], [9.171, 1.807, 7.477], [7.974, 6.078, 5.362], [5.144, 2.611, 12.25], [6.774, 4.021, 6.341], [9.333, 6.546, 8.104], [8.038, 10.166, 11.757], [2.059, 8.61, 8.609], [8.751, 5.44, 11.923], [5.366, 3.629, 8.422], [9.251, 6.863, 9.681], [2.837, 3.448, 8.982], [5.287, 7.617, 9.385], [8.251, 4.642, 6.141], [4.532, 4.958, 10.497], [2.27, 4.163, 11.409], [5.87, 3.935, 12.888], [6.03, 10.327, 8.546], [4.247, 4.987, 6.378], [6.188, 0.124, 10.113], [10.263, 1.562, 8.629], [2.63, 8.176, 10.039], [8.074, 7.434, 7.549], [4.642, 2.486, 6.123], [9.298, 1.867, 5.857], [9.106, 3.44, 5.419], [2.011, 8.232, 13.357], [2.879, 0.58, 6.031], [6.475, 10.482, 11.705], [9.768, 1.323, 14.514], [4.71, 0.629, 8.005], [7.489, 8.835, 5.436], [1.691, 9.06, 10.959], [4.408, 0.924, 6.415], [2.434, 6.602, 10.453], [0.913, 8.548, 12.262], [7.22, 0.104, 7.492], [3.267, 5.535, 11.339], [5.75, 8.758, 8.309], [9.016, 5.047, 7.53], [2.831, 7.26, 6.475], [9.495, 1.573, 12.872], [10.409, 9.787, 12.431], [1.318, 0.357, 6.411], [1.547, 7.996, 7.201], [1.472, 3.883, 9.93], [8.994, 0.016, 15.056], [0.399, 2.851, 9.36], [7.268, 7.373, 6.116], [4.265, 6.544, 6.798], [5.652, 9.38, 12.572], [5.257, 3.793, 6.81], [1.049, 0.831, 7.948], [5.134, 9.42, 14.145], [5.643, 7.14, 6.156], [7.098, 10.354, 5.88], [4.724, 2.468, 10.691], [4.179, 8.467, 10.25], [0.276, 7.023, 7.484], [9.47, 0.398, 11.692], [3.942, 6.148, 12.64], [3.003, 2.445, 15.693], [8.124, 0.929, 5.218], [9.877, 6.073, 10.937], [7.314, 10.195, 17.951], [0.401, 1.882, 23.351], [0.402, 7.137, 23.349], [5.654, 3.035, 23.772], [6.377, 7.786, 16.738], [7.524, 5.917, 19.75], [9.155, 8.286, 23.774], [9.152, 9.722, 22.245], [0.554, 0.482, 19.517], [5.594, 10.012, 20.033], [2.146, 8.284, 23.775], [7.401, 7.138, 23.354], [7.401, 0.632, 21.764], [3.901, 0.632, 21.762], [2.152, 4.471, 22.252], [5.652, 8.286, 23.782], [9.152, 5.844, 23.722], [3.708, 4.064, 17.972], [1.625, 9.424, 15.954], [9.041, 10.335, 20.033], [5.501, 8.667, 18.226], [7.339, 6.211, 16.114], [7.125, 0.908, 19.651], [7.696, 4.961, 17.907], [7.405, 3.359, 21.958], [3.902, 5.884, 21.767], [0.405, 5.875, 21.77], [5.993, 2.271, 16.305], [0.403, 3.349, 21.96], [3.901, 7.135, 23.354], [5.649, 0.594, 23.719], [2.15, 9.72, 22.244], [2.966, 4.786, 14.627], [0.401, 8.599, 21.951], [2.154, 5.842, 23.724], [5.653, 4.475, 22.248], [5.357, 1.97, 19.299], [3.704, 0.652, 19.559], [2.734, 6.864, 16.523], [5.651, 9.723, 22.25], [9.155, 4.473, 22.251], [0.79, 7.866, 16.717], [5.941, 4.654, 19.903], [9.345, 7.196, 19.808], [1.889, 3.117, 18.547], [7.026, 7.786, 19.296], [2.15, 3.031, 23.78], [7.736, 2.39, 18.341], [3.902, 3.358, 21.963], [0.862, 1.513, 14.729], [2.079, 4.81, 19.925], [3.095, 6.044, 18.313], [0.072, 7.106, 12.048], [9.15, 0.592, 23.718], [3.902, 8.606, 21.965], [0.401, 0.625, 21.766], [5.742, 4.969, 16.302], [0.133, 9.497, 18.173], [7.4, 5.885, 21.77], [2.198, 2.07, 20.178], [9.698, 5.695, 14.027], [9.152, 3.034, 23.777], [5.65, 5.844, 23.722], [1.335, 7.074, 18.591], [7.402, 1.888, 23.347], [0.263, 5.764, 19.688], [7.401, 8.606, 21.963], [2.15, 0.59, 23.716], [3.9, 1.884, 23.348], [9.227, 3.533, 17.347], [2.194, 9.889, 20.119], [4.383, 7.251, 18.963], [5.87, 3.626, 18.083], [2.315, 1.156, 18.007], [9.125, 4.61, 20.131], [9.194, 7.542, 16.933], [10.47, 2.142, 18.44], [0.421, 4.557, 17.935], [0.562, 6.799, 14.969], [8.968, 2.325, 15.666], [2.964, 6.868, 14.437], [6.348, 10.017, 15.064], [3.801, 2.526, 13.16], [4.79, 3.555, 15.01], [8.813, 8.679, 18.539], [3.946, 10.457, 14.48], [6.532, 5.921, 12.228], [7.606, 6.37, 14.122], [0.332, 4.177, 13.621], [2.882, 0.406, 16.096], [4.671, 7.918, 14.533], [9.046, 4.94, 15.777], [4.225, 10.149, 17.663], [1.979, 3.125, 13.995], [7.38, 0.746, 16.117]]}, "structure_after_r2SCAN": {"cell_angstrom": [10.5, 10.5, 29.0], "elements": "O O O O O O Si O O O O Si O Si O O O O O O Si Si O O O Si O O Si Si O O Si O O O Si Si O O O Si O Si O Si O O O O O Si Si Si O O Si Si O Si O Si O Si O O O Si O O O Si O Hf Hf O O Hf O Hf Hf O O Hf O O Hf O O O O O Hf Hf Hf O O O O O O Hf O Hf O O O Hf O Hf O Hf Hf Hf O O Hf O O O O O O Hf O O O O O O O O Hf O O O Hf Hf O O Hf Hf O O Zr O O O O O O O Zr O O Lu Zr O Lu O O Zr O O O Zr Zr", "tags": "01110010100100101010101110010100001011001011010001100111001001001101110112221122112222222111111122212222122211122111112121111222112112212122211111111111111111111111111", "positions_angstrom": [[5.513, 0.102, 5.532], [9.7, 0.737, 10.021], [0.433, 5.145, 9.985], [6.331, 6.976, 10.344], [1.048, 9.253, 6.295], [4.401, 6.578, 8.42], [4.338, 3.567, 9.611], [0.268, 1.223, 5.49], [6.137, 1.301, 12.466], [9.171, 1.807, 7.477], [7.974, 6.078, 5.362], [5.109, 2.518, 12.207], [6.774, 4.021, 6.341], [9.333, 6.546, 8.104], [7.996, 10.064, 11.719], [2.059, 8.61, 8.609], [8.766, 5.333, 11.773], [5.366, 3.629, 8.422], [9.236, 6.9, 9.662], [2.837, 3.448, 8.982], [5.273, 7.628, 9.364], [8.251, 4.642, 6.141], [4.527, 4.922, 10.498], [2.231, 4.189, 11.397], [5.831, 3.852, 12.824], [6.03, 10.327, 8.546], [4.247, 4.987, 6.378], [6.179, 0.128, 10.102], [10.263, 1.562, 8.629], [2.628, 8.19, 10.04], [8.074, 7.434, 7.549], [4.642, 2.486, 6.123], [9.298, 1.867, 5.857], [9.106, 3.44, 5.419], [2.036, 8.182, 13.195], [2.879, 0.58, 6.031], [6.437, 10.404, 11.683], [9.665, 1.275, 14.364], [4.71, 0.629, 8.005], [7.489, 8.835, 5.436], [1.636, 9.085, 10.895], [4.408, 0.924, 6.415], [2.459, 6.62, 10.485], [0.874, 8.522, 12.185], [7.22, 0.104, 7.492], [3.285, 5.535, 11.352], [5.75, 8.758, 8.309], [9.016, 5.047, 7.53], [2.831, 7.26, 6.475], [9.428, 1.541, 12.728], [10.351, 9.734, 12.39], [1.318, 0.357, 6.411], [1.547, 7.996, 7.201], [1.477, 3.89, 9.898], [8.806, 0.015, 14.892], [0.403, 2.813, 9.426], [7.268, 7.373, 6.116], [4.265, 6.544, 6.798], [5.576, 9.297, 12.499], [5.257, 3.793, 6.81], [1.049, 0.831, 7.948], [4.964, 9.426, 14.03], [5.643, 7.14, 6.156], [7.098, 10.354, 5.88], [4.738, 2.409, 10.635], [4.178, 8.482, 10.24], [0.276, 7.023, 7.484], [9.411, 0.323, 11.61], [4.033, 6.14, 12.623], [2.764, 2.542, 15.543], [8.124, 0.929, 5.218], [9.88, 6.044, 10.848], [7.08, 10.341, 17.622], [0.167, 1.923, 22.969], [0.167, 7.178, 22.967], [5.42, 3.076, 23.391], [6.683, 7.992, 16.618], [7.3, 6.061, 19.398], [8.921, 8.327, 23.392], [8.918, 9.763, 21.864], [0.306, 0.456, 19.094], [5.356, 10.071, 19.656], [1.912, 8.325, 23.394], [7.167, 7.179, 22.972], [7.166, 0.673, 21.383], [3.666, 0.673, 21.381], [1.917, 4.512, 21.871], [5.418, 8.327, 23.4], [8.918, 5.885, 23.341], [3.563, 4.121, 17.673], [1.598, 9.235, 15.679], [8.812, 10.344, 19.634], [5.351, 8.802, 17.88], [7.226, 6.275, 15.809], [6.926, 0.971, 19.322], [7.469, 5.035, 17.603], [7.17, 3.4, 21.576], [3.667, 5.925, 21.386], [0.17, 5.916, 21.388], [5.826, 2.435, 16.021], [0.169, 3.39, 21.578], [3.666, 7.176, 22.972], [5.414, 0.635, 23.338], [1.916, 9.76, 21.862], [2.736, 4.796, 14.336], [0.167, 8.64, 21.569], [1.92, 5.883, 23.342], [5.419, 4.516, 21.866], [5.154, 2.032, 18.97], [3.476, 0.701, 19.194], [2.597, 6.704, 16.416], [5.417, 9.764, 21.868], [8.921, 4.514, 21.87], [0.69, 7.779, 16.546], [5.689, 4.77, 19.572], [9.118, 7.209, 19.281], [1.71, 3.124, 18.102], [6.834, 7.968, 19.084], [1.915, 3.072, 23.399], [7.538, 2.457, 18.043], [3.668, 3.398, 21.581], [0.778, 1.357, 14.57], [1.85, 4.782, 19.605], [2.996, 6.058, 18.25], [0.044, 7.07, 11.971], [8.916, 0.633, 23.336], [3.668, 8.647, 21.583], [0.166, 0.666, 21.384], [5.541, 5.183, 15.989], [-0.12, 9.475, 17.757], [7.166, 5.926, 21.388], [2.056, 2.139, 19.754], [9.637, 5.677, 13.838], [8.918, 3.075, 23.396], [5.415, 5.885, 23.34], [1.259, 7.135, 18.46], [7.168, 1.929, 22.965], [0.04, 5.792, 19.333], [7.166, 8.647, 21.581], [1.916, 0.63, 23.334], [3.666, 1.925, 22.967], [9.028, 3.593, 17.104], [1.961, 9.933, 19.748], [4.341, 7.332, 18.61], [5.666, 3.706, 17.816], [1.994, 1.098, 17.65], [8.878, 4.661, 19.762], [9.16, 7.399, 16.56], [10.262, 2.194, 18.108], [0.238, 4.623, 17.582], [0.571, 6.703, 14.758], [8.896, 2.348, 15.435], [2.872, 6.857, 14.382], [6.108, 10.126, 14.949], [3.725, 2.485, 13.045], [4.593, 3.702, 14.806], [8.491, 8.675, 17.971], [3.726, 10.444, 14.183], [6.499, 5.831, 12.083], [7.566, 6.468, 13.845], [0.15, 4.059, 13.5], [2.604, 0.405, 15.758], [4.577, 7.962, 14.608], [8.822, 4.925, 15.497], [4.016, 10.224, 17.317], [1.834, 3.093, 13.785], [7.193, 0.909, 15.854]]}, "run_times": ["melt and quench of 2 cells with the learned potential PET-MAD, 64 runs (167 atoms): 2,313 to 8,141 s each on 4 vCPUs (AMD EPYC, Intel Xeon).", "r²SCAN relaxation, 128 runs (167 atoms): 123 to 738 s each on 16 vCPUs (AMD EPYC, Intel Xeon).", "HSE06 single point, 4 runs (167 atoms): 659 to 696 s each on 16 vCPUs (AMD EPYC)."]}